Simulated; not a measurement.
{"formula": "SrAu2Sb", "space_group": "Cmcm", "property": "electric field gradients and quadrupole couplings", "method": {"name": "r²SCAN", "program": "dft", "known_error": "These runs use's own PAW data, which differ from the ground state's."}, "notes": ["The gradients are for atoms at rest. Vzz is the tensor's principal value of largest size. A coupling is the size of eQVzz/h, for the isotope's tabulated quadrupole moment Q (Stone, IAEA, INDC(NDS)-0833, 2021).", "Spin–orbit coupling is left out, which can move the gradients at and beside Au and Sb. In our tests it moved some heavy elements' by next to nothing, and Bi's in Bi₂Se₃ by over half."], "caution": "Some of these results are doubtful; see the notes after them.", "values": {"sites": {"Sr": {"Vzz_1e21_V_per_m2": -3.48, "asymmetry": 0.15, "isotope": "87Sr", "quadrupole_coupling_size_MHz": 25.7, "highest_NQR_line_MHz": 4.27}, "Au": {"Vzz_1e21_V_per_m2": 11.9, "asymmetry": 0.99, "isotope": "197Au", "quadrupole_coupling_size_MHz": 158, "highest_NQR_line_MHz": 91.0}, "Sb": {"Vzz_1e21_V_per_m2": 9.88, "asymmetry": 0.95, "isotope": "121Sb", "quadrupole_coupling_size_MHz": 130, "highest_NQR_line_MHz": 34.6}}}, "structure": {"cell": {"a": 4.613, "b": 11.528, "c": 7.288}, "sites": [["Sr", "4c", 0, 0.0718, 0.25], ["Au", "8f", 0, 0.3826, 0.0558], ["Sb", "4c", 0, 0.782, 0.25]], "relaxed_in": "r²SCAN", "starting_structure": "a calculated one from the Alexandria database"}, "ground_state": {"method": "r²SCAN", "program": "dft", "energy_above_hull_meV_per_atom": 112, "magnetic_order": "none"}, "notes_on_the_results": {"notes": ["By Löwdin's projections in the DFT code, Au's d orbitals hold 9.69 electrons, and dxy + dx²−y² − (dxz + dyz)/2 − dz² is +0.02, with z along the axis of Vzz. These counts move charge from anions to cations, so they compare only between sites with like neighbours, and to about 0.03 electron. A positive imbalance makes Vzz more positive, but uneven p orbitals, which aren't counted, often outweigh it.", "The gradient at Au is less sure than the known error says. Those of linear gold(I) were 11 to 38% too small, and those of square-planar gold(III) up to 1.9 mm/s off, most of all where the measured one is near zero.", "At Sr and Sb, a coarser mesh of k-points may change the gradient by up to a quarter, or by 0.04 × 10²¹ V/m² where it is small.", "Where the asymmetry is near 1, Vzz's sign and axis say little."]}, "run_times": {"this_property": ["r²SCAN single point with electric field gradients (8 atoms, 2,160 k-points): 2.1 min on 4 vCPUs (Intel Xeon).", "r²SCAN single point with electric field gradients on a coarser k-mesh as a check (8 atoms, 960 k-points): 1.7 min on 4 vCPUs (Intel Xeon).", "r²SCAN single point (8 atoms, 540 k-points): 28 s on 4 vCPUs (AMD EPYC).", "Together these used 17 vCPU-minutes."]}}